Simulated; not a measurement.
{"formula": "C6H4CdN4S2", "space_group": "P2_1/m", "property": "lattice thermal conductivity", "of": {"temperature_K": 600}, "method": {"name": "the phonons' Boltzmann equation with three-phonon, four-phonon and isotope scattering, and wave-like tunnelling between branches, on forces from r²SCAN+rVV10", "program": "The DFT code, phono3py 4.13 and FourPhonon 1.3, with our own scripts for the force constants", "known_error": "In our tests near 300 K, some in PBEsol, crystals that were too anharmonic for this method or had imaginary modes came out at 0.3 to 4 times the measured value."}, "notes": ["Wavevectors q are in the reciprocal axes of the conventional cell.", "The remaining notes are on the crystal's structure and ground state.", "The gap in r²SCAN+rVV10 is typically 20 to 30% too narrow, by our tests."], "caution": "Some of these results are doubtful; see the notes after them.", "values": {"conductivity_W_per_m_K": null}, "structure": {"cell": {"a": 5.562, "b": 12.391, "c": 6.89, "beta": 104.61}, "sites": [["Cd", "2a", 0, 0, 0], ["C", "2e", 0.1017, 0.25, 0.1157], ["C", "2e", 0.5405, 0.25, 0.3883], ["C", "4f", 0.4214, 0.1548, 0.315], ["C", "4f", 0.4382, 0.0963, 0.8096], ["N", "4f", 0.2019, 0.1548, 0.1788], ["N", "4f", 0.3515, 0.6007, 0.1022], ["H", "2e", 0.718, 0.25, 0.4985], ["H", "2e", 0.9246, 0.25, 0.0045], ["H", "4f", 0.5026, 0.0769, 0.3641], ["S", "4f", 0.1488, 0.0874, 0.6842]], "relaxed_in": "r²SCAN+rVV10", "starting_structure": "a measured one from the Crystallography Open Database"}, "ground_state": {"method": "r²SCAN+rVV10", "program": "dft", "energy_above_hull_meV_per_atom": 255, "magnetic_order": "none"}, "notes_on_the_results": {"notes": ["The conductivity isn't settled, since the calculation gives its phonons a mean width of 55.1% of their frequencies, counting none as over 100%, which is too wide for the method, whose limit is 8%. That width may be the method's error, since the crystal has stiff bonds, with phonons up to 3192 cm⁻¹, and where such bonds swing, as in a molecular ion, this method can overstate four-phonon scattering. Without four-phonon scattering, whose calculated rates are unsure once they are so high, the mean width would be 6.6%. The fitted force constants give no imaginary phonon.", "Much of the heat would pass by tunnelling between modes, which this method overestimates in a crystal of weakly bound layers, chains or molecules. The solution itself came to 1.77 W/(m K), as a mean over directions. That and the figures below may be far off, and count as no values. In our tests, crystals that were too anharmonic mostly came out at 0.4 to 0.9 times their measured conductivities, but CuI at 4 times. The force constants were fitted to the forces in 70 randomly displaced supercells, with Born charges found by perturbation theory with r²SCAN.", "By direction, the solution came to 2.28 W/(m K) along a, 1.63 along b and 0.68 along c, and its principal values are 0.19, 1.63 and 3.48. The lowest lies 23° from c. The lowest isn't settled, since much of it is tunnelling between modes, which this method overestimates across weakly bound layers or chains.", "The heat capacity is 2.18 MJ/(m³ K). In displacements as large as classical thermal motion's, the cubic forces are 20% of the harmonic ones. The strongest bonds set that figure, which says little of a loosely held atom. Over all the modes, most of which carry little heat, the phonons' widths are on average 55.1% of their frequencies, and would be 6.6% without four-phonon scattering. Four-phonon collisions make 67% of the scattering of those that carry the heat.", "Half of the heat is carried by phonons below 31 cm⁻¹, and nine tenths below 128, in a spectrum that reaches 3192 and whose widest gap runs from 2145 to 3175. Half is carried by free paths of over 1.3 nm, in modes that hold 0.34% of the heat capacity. Half is carried by phonons that are faster than 1.6 km/s, and half by those that live longer than 0.82 ps. These medians follow whichever modes still carry the heat, so more scattering can raise them.", "By frequency, in steps of 20 cm⁻¹ from zero, the shares of the heat are 35, 35, 11, 4, 2, 2, 3, 2 and 0%, with 5% above 180. By branch, counted from the lowest at each wavevector, the first 6 carry 16, 27, 14, 4, 21 and 1%, and the other 96 together 17%.", "These are the 8 modes with the largest shares of the heat on this mesh of 147 wavevectors, each with its number of equivalent wavevectors, its frequency, speed and lifetime, and their joint share: branch 2 at q = (0, 0, 1/7), ×2, 13 cm⁻¹, 1.8 km/s, 7.6 ps, 11.2%; branch 5 at q = (0, 1/3, 1/7), ×4, 40 cm⁻¹, 2.9 km/s, 1.2 ps, 10.1%; branch 2 at q = (1/7, 0, 0), ×2, 14 cm⁻¹, 1.5 km/s, 3.5 ps, 4.7%; branch 1 at q = (1/7, 0, −1/7), ×2, 9 cm⁻¹, 1.5 km/s, 3.4 ps, 4.3%; branch 1 at q = (0, 1/3, 1/7), ×4, 16 cm⁻¹, 1.8 km/s, 1.1 ps, 3.7%; branch 5 at q = (0, 1/3, 0), ×2, 39 cm⁻¹, 2.1 km/s, 1.1 ps, 3.2%; branch 3 at q = (1/7, 1/3, −1/7), ×4, 31 cm⁻¹, 1.8 km/s, 0.92 ps, 2.9%; branch 2 at q = (0, 0, 2/7), ×2, 25 cm⁻¹, 1.5 km/s, 2.7 ps, 2.4%. The modes nearest Γ also stand for the longer waves that the mesh misses, so their shares, and those of the lowest frequencies, depend on the mesh. The four-phonon rates are sampled at random, so the lifetime and share of a mode that is scattered mostly that way can be far off.", "It would be 12% higher without four-phonon scattering, the same with one isotope of each element, and the same by relaxation times. Tunnelling between modes gives 98% of it, or 1.7 W/(m K), which is left out of the shares of the heat above. In grains of 100 nm, whose walls scatter every phonon, it is 1.77 W/(m K), or 100% as much. That includes 1.7 W/(m K) of tunnelling, which was calculated again with the walls' scattering added to the modes' widths. Of the heat in those grains, tunnelling aside, half is carried below 31 cm⁻¹ and nine tenths below 132, and the lowest three branches carry 56%. Tunnelling isn't calculated again for the mean values without four-phonon scattering and with one isotope of each element, but is held at 1.7 W/(m K).", "By the fitted force constants, the lowest optical mode at Γ is 15 cm⁻¹, with 51% of its kinetic energy on Cd, 20% on S, 15% on N and 13% on C; and the lowest mode of the waves that double the cell, at q = (0, 1/2, 0), is 10 cm⁻¹, with 42% of its kinetic energy on Cd, 21% on S, 19% on C and 17% on N. Under 40 cm⁻¹ the fit can be off by tens of cm⁻¹, and can hide a weak instability. A mode can be low because its atoms are heavy, so these shares needn't show which atom is held most loosely.", "At 600 K its phonons are strongly damped. Heat then also shifts their frequencies, which is left out, and can change the value by a third or more. The widths and the four-phonon share may be too high, and the conductivity too low, since the crystal has stiff bonds, with phonons up to 3192 cm⁻¹, and where such bonds swing, as in a molecular ion, this method can overstate four-phonon scattering. Hydrogen's zero-point motion is large, and its effect on the force constants is left out. In our test, r²SCAN gave LiH 1.5 times its measured conductivity, and NaH 3 times a pressed pellet's.", "In its harmonic spectrum, by frozen waves, a mode at Γ or on the zone's boundary is too soft, beside the calculation's noise, to be sure of its frequency or that it's real.", "The remaining notes are on the crystal's structure and ground state.", "Its volume ends 5% smaller than in the measured structure from which it began. The calculation leaves out thermal and zero-point expansion."]}, "run_times": {"this_property": ["Drawing of randomly displaced supercells: 4 s on 4 vCPUs (AMD EPYC).", "r²SCAN+rVV10 single point, 74 runs: from 6 s (102 atoms, 4 k-points) to 26 s (170 atoms, 6 k-points) on 16 vCPUs, summing to 15 min.", "r²SCAN DFPT permittivity and Born charges with their ground state (34 atoms, 40 k-points, further k-points of its own for the field's response): 26 s on 16 vCPUs (AMD EPYC).", "phono3py and FourPhonon, phonon Boltzmann transport with three-phonon scattering and randomly sampled four-phonon processes, after a fit of force constants to given forces (34 atoms, 147 three-phonon q-points): 10 min on 16 vCPUs (Intel Xeon).", "Together these used 6.7 vCPU-hours."]}}